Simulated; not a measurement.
{"kind": "a ferroelectric domain wall in a random alloy", "material": "Al₀.₈₃₃Gd₀.₁₆₇N", "phase": "wurtzite (P6₃mc), whose non-polar parent has flat hexagonal layers. That phase is assumed, and needn't be the stable one, nor switch in practice", "condition": "on its own relaxed lattice", "wall": "180° wall on (10-10), the zigzag inversion boundary IDB*", "method": "Plane-wave PAW DFT at 0 K, with no applied field and no zero-point energy, in the DFT code, whose builds are named with the runs below. The main method is r²SCAN+rVV10, on whose forces the structures were relaxed. The periodic cell has 216 sites and two walls, and is 25 Å long. It holds one random arrangement (number 1), with the guests spread evenly over the planes, and its lattice is the single domain's, relaxed in the host's shape. The wall's energy is the mean of four walls, from two cells in which the domains have changed places, so that the alloy's local preference for either domain cancels. One wall was then put at four places, 2.8 Å apart, which climbing elastic bands join, with the wall held flat, so that all the rows of atoms in one plane reverse together. A wall that moves row by row meets lower barriers. The learned potential PET-MAD proposed starts and steps. It relaxed 6 shaken copies of each single domain, 11 of each place of the wall and several starting paths for each band, and DFT tried the lowest. A copy of a single domain in which a row had reversed wasn't counted, though in a rich alloy one can be lower. The values in r²SCAN, PBEsol, LDA and HSE06 are single points on the main method's structures, stretched as each one's lattice of the pure host is, which tend to agree better than separate relaxations would. In a rich alloy the pure host's stretch leaves the other methods under stress. The DFT code's energies are on a shifted 2×2×1 k-mesh, at a cutoff of 540 eV (510 in HSE06). Its search for lower electronic states was on for each of those points, which were closed shells, without spin. Gd's 4f shell is held in the core, as in a 3+ ion.", "numerical_checks": "One arrangement in a small cell is only a sample. Along one series of AlScN the wall's energy strayed from a smooth trend by up to about 20%. Barriers hold only for the cell that is named, since in AlN eight lone defects' effects on one changed by 100% of their mean size, on average, in a cell of twice the area.", "series": ["The 180° wall on (10-10), the zigzag inversion boundary IDB*, in AlN alloyed with Gd, in arrangement 1, changing the share of its Al that is replaced", "The 180° wall on (10-10), the zigzag inversion boundary IDB*, in AlN with about 17% of its Al replaced, in arrangement 1, changing the guests"], "lab_check": "No measured barrier or binding energy was found, nor any directly measured wall energy, so those are unchecked. The main method met five of six marks on walls' structure and gap, which were set beforehand. At GaN's (10-10) wall one domain's Ga layers lie 7.5 pm along c from the other's N layers, against a measured 8 ± 1 (7% less), and the wall expands by 4.7 pm, against 0 ± 4, which is the miss (1.7% of the planes' spacing; Labat et al., doi:10.1021/acsnano.5b03857). That plane is lower than (11-20), as is seen. The gap there is unchanged within 0.4%, where luminescence suggests a fall of 0.55% (arXiv:1607.04036). That met its mark only barely, so small changes of a gap shouldn't be trusted. In GaN with 31% Sc, the steps between facing columns are 2% larger for the metals, and 15% smaller for N, than those imaged in a film that its authors modelled at that share (arXiv:2312.08645).", "wall_energy_mJ_per_m2": {"r²SCAN+rVV10": 194, "r²SCAN": 183, "PBEsol": 182, "LDA": 194, "HSE06": 180}, "mean_barrier_of_the_three_steps_in_both_directions_mJ_per_m2": {"r²SCAN+rVV10": 508, "r²SCAN": 507, "PBEsol": 460, "LDA": 483, "HSE06": 505}, "agreement": "The methods agree on the sign of the wall's energy, and span 7% of the largest value. The methods agree on the sign of the mean barrier to one step of the wall, and span 9% of the largest value.", "frame": "The wall lies in the xy plane, with the domain A above it and B below, and a step moves it upwards, so that B grows. From the non-polar parent, A's cations are shifted against its anions towards +x, and B's towards −x, and at a 90° wall both towards +z as well. A row is a line of atoms along x.", "steps": [{"band": 1, "cations_in_the_rows_that_reverse": {"Al": 10, "Gd": 2}, "barrier_upwards_and_downwards_eV": {"r²SCAN+rVV10": [2.787, 2.991], "r²SCAN": [2.786, 3.009], "PBEsol": [2.527, 2.749], "LDA": [2.615, 2.825], "HSE06": [2.765, 3.002]}}, {"band": 2, "cations_in_the_rows_that_reverse": {"Al": 10, "Gd": 2}, "barrier_upwards_and_downwards_eV": {"r²SCAN+rVV10": [3.228, 3.51], "r²SCAN": [3.233, 3.496], "PBEsol": [2.954, 3.187], "LDA": [3.055, 3.304], "HSE06": [3.207, 3.478]}}, {"band": 3, "cations_in_the_rows_that_reverse": {"Al": 10, "Gd": 2}, "barrier_upwards_and_downwards_eV": {"r²SCAN+rVV10": [3.284, 3.041], "r²SCAN": [3.284, 3.043], "PBEsol": [2.993, 2.752], "LDA": [3.091, 2.849], "HSE06": [3.266, 3.011]}}], "in_r²SCAN+rVV10": {"lattice_Å": {"a": 3.228, "c": 5.114}, "shift_between_the_domains_as_a_share_of_the_pure_host's": 1.003, "wall's_area_in_the_cell_Å2": 99.0, "pure_host's_wall_energy_mJ_per_m2": 257, "bonds_and_charges": {"about": "An ion's neighbours are the counter-ions within 1.27 times the mean of its three shortest bonds.", "in_a_single_domain": {"Al": {"ions_by_number_of_neighbours": {"4": 90}, "shortest_mean_longest_bond_Å": [1.813, 1.914, 2.082], "least_and_most_Bader_charge": [2.47, 2.5]}, "N": {"least_and_most_Bader_charge": [-2.5, -1.92]}, "Gd": {"ions_by_number_of_neighbours": {"4": 12, "5": 6}, "shortest_mean_longest_bond_Å": [2.149, 2.273, 2.819], "least_and_most_Bader_charge": [1.82, 1.93]}}, "within_2.9_Å_of_the_walls": {"Al": {"ions_by_number_of_neighbours": {"4": 40}, "shortest_mean_longest_bond_Å": [1.813, 1.907, 2.013], "least_and_most_Bader_charge": [2.47, 2.5]}, "N": {"least_and_most_Bader_charge": [-2.5, -2.15]}, "Gd": {"ions_by_number_of_neighbours": {"4": 4, "5": 4}, "shortest_mean_longest_bond_Å": [2.153, 2.282, 2.677], "least_and_most_Bader_charge": [1.83, 1.93]}}}}, "gap_on_the_k-mesh,_which_misses_Γ,_in_a_single_domain_and_with_the_walls_eV": {"r²SCAN+rVV10": [3.96, 3.94], "HSE06": [4.76, 4.73]}, "structure_in_r²SCAN+rVV10": {"about": "The atoms within 2.9 Å of the plane where the domains were joined, in Å.", "cell": [[10.228, 0.0, 0.0], [0.0, 9.683, 0.0], [0.139, 1.57, 25.187]], "atoms": ["Al -0.407 6.295 -1.895", "N 2.833 6.432 -1.677", "Al -0.341 0.065 -1.907", "N 2.404 -0.057 -1.806", "Al -0.390 3.275 -1.861", "N 2.806 3.262 -1.859", "Al 4.745 6.373 -1.739", "N 7.954 6.115 -1.970", "Gd 4.702 0.031 -1.777", "N 7.976 0.220 -1.932", "Al 4.731 3.263 -1.857", "N 7.948 3.250 -1.896", "Al 2.026 7.976 -0.981", "N 0.013 8.003 -0.974", "Al 2.030 1.692 -1.069", "N 0.126 1.664 -1.013", "Al 2.265 4.814 -0.894", "N 0.318 4.815 -0.935", "Gd 7.636 8.030 -0.876", "N 5.357 7.848 -0.767", "Al 7.394 1.723 -0.983", "N 5.476 1.865 -0.844", "Al 7.188 4.697 -1.037", "N 5.254 4.792 -0.950", "Al 0.325 8.012 0.992", "N 2.198 7.872 0.834", "Al 0.271 1.693 0.907", "N 2.162 1.860 0.751", "Al 0.464 4.817 0.998", "N 2.386 4.816 1.025", "Al 5.508 8.048 1.102", "N 7.392 8.219 1.331", "Al 5.600 1.666 1.009", "N 7.553 1.592 0.914", "Al 5.371 4.730 0.949", "N 7.245 4.498 0.795", "Gd 2.772 9.737 1.856", "N -0.149 9.697 1.899", "Al 2.911 3.185 1.798", "N -0.295 3.267 1.836", "Al 2.936 6.454 1.803", "N -0.030 6.412 1.902", "Al 8.072 9.811 1.925", "N 5.005 9.736 1.824", "Al 8.035 3.156 1.793", "N 4.831 3.167 1.915", "Gd 7.980 6.218 1.922", "N 4.899 6.394 1.906"]}, "run_times": ["r²SCAN+rVV10 relaxation of the unit cell, with starts or steps proposed by the learned potential PET-MAD, and its Berry phases (4 atoms): 26 s on 8 vCPUs (AMD EPYC).", "r²SCAN+rVV10 relaxations and elastic bands of a clean wall in the DFT code, with starts or steps proposed by the learned potential PET-MAD (36 atoms): 259 s on 8 vCPUs (AMD EPYC).", "r²SCAN+rVV10 single points, with a search for lower electronic states (36 atoms): 39 s on 8 vCPUs (AMD EPYC).", "r²SCAN+rVV10 relaxations of the alloy's two single domains, in the DFT code, with starts or steps proposed by the learned potential PET-MAD (216 atoms): 380 s on 16 vCPUs (AMD EPYC).", "r²SCAN+rVV10 relaxations of the alloy with the wall at one place, in the DFT code, with starts or steps proposed by the learned potential PET-MAD, 5 runs (216 atoms): 196 to 281 s each on 16 vCPUs (AMD EPYC).", "r²SCAN+rVV10 elastic bands of one step of the wall, in the DFT code, with starts or steps proposed by the learned potential PET-MAD, 3 runs (216 atoms): 1,438 to 1,781 s each on 16 vCPUs (AMD EPYC).", "r²SCAN+rVV10 single points, with a search for lower electronic states (216 atoms): 1,310 s on 16 vCPUs (AMD EPYC).", "r²SCAN relaxation of the unit cell, with starts or steps proposed by the learned potential PET-MAD, and its Berry phases (4 atoms): 22 s on 8 vCPUs (AMD EPYC).", "r²SCAN single points, with a search for lower electronic states (216 atoms): 934 s on 16 vCPUs (AMD EPYC).", "PBEsol relaxation of the unit cell, with starts or steps proposed by the learned potential PET-MAD, and its Berry phases (4 atoms): 20 s on 8 vCPUs (AMD EPYC).", "PBEsol single points, with a search for lower electronic states (216 atoms): 617 s on 16 vCPUs (AMD EPYC).", "LDA relaxation of the unit cell, with starts or steps proposed by the learned potential PET-MAD, and its Berry phases (4 atoms): 17 s on 8 vCPUs (AMD EPYC).", "LDA single points, with a search for lower electronic states (216 atoms): 691 s on 16 vCPUs (AMD EPYC).", "HSE06 relaxation of the unit cell, with starts or steps proposed by the learned potential PET-MAD (4 atoms): 19 s on 8 vCPUs (AMD EPYC).", "HSE06 single points, with a search for lower electronic states (216 atoms): 142 s on one H200."]}